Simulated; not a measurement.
{"formula": "Ni5SnSb", "space_group": "P4/mmm", "property": "plasma frequency and Fermi velocity", "method": {"name": "r²SCAN", "program": "The DFT code and BoltzTraP2 26.3.1", "known_error": "In our tests on 28 metals, its plasma frequencies missed the measured ones by 13% in the median and were mostly too high, most of all in the magnets Fe and FeSn, at 1.7 and 2.6 times the measured."}, "notes": ["BoltzTraP2 interpolated the bands from 196 irreducible k-points. The sums over the Fermi surface are at 300 K, without spin–orbit coupling. The plasma frequency is Drude's, unscreened. All electrons are taken to have one mean free path λ, which isn't calculated. Correlations that make electrons heavier are left out."], "values": {"plasma_frequency_eV": 3.86, "rms_fermi_velocity_1e5_m_per_s": 3.95, "resistivity_times_mean_free_path_1e-16_ohm_m2": 13.7, "lowest_plasma_frequency_eV": 3.56, "highest_plasma_frequency_eV": 4.4, "resistivity_times_mean_free_path_along_best_axis_1e-16_ohm_m2": 10.6, "resistivity_times_mean_free_path_along_worst_axis_1e-16_ohm_m2": 16.1}, "structure": {"cell": {"a": 3.716, "c": 7.037}, "sites": [["Ni", "1a", 0, 0, 0], ["Ni", "4i", 0, 0.5, 0.2564], ["Sn", "1c", 0.5, 0.5, 0], ["Sb", "1b", 0, 0, 0.5]], "relaxed_in": "r²SCAN", "starting_structure": "a calculated one from the Open Quantum Materials Database"}, "ground_state": {"method": "r²SCAN", "program": "dft", "energy_above_hull_meV_per_atom": 61, "magnetic_order": "none"}, "notes_on_the_results": {"notes": ["The plasma frequency is 3.56 eV in the ab plane and 4.40 along c, with a root mean square of 3.86. On their own k-mesh, these sums have 0.51 states per eV and atom at the Fermi level.", "The resistivity times λ is 16.1 × 10⁻¹⁶ Ω m² in the ab plane and 10.6 along c, with a harmonic mean of 13.7."]}, "run_times": {"this_property": ["r²SCAN single point with band energies, 2 runs (7 atoms, 486 k-points): 17 s (bands at 90 k-points) and 18 s (bands at 196 k-points) on 4 vCPUs (AMD EPYC).", "r²SCAN single point with band energies (7 atoms, 486 k-points, bands at 320 k-points): 12 s on 16 vCPUs (AMD EPYC).", "BoltzTraP2, band interpolation and Boltzmann transport, 2 runs (7 atoms, 7 bands): 9 s (90 irreducible k-points) and 9 s (196 irreducible k-points) on 4 vCPUs (AMD EPYC).", "Together these used 6.7 vCPU-minutes."]}}